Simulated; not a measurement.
{"series": "A free film of a compound in the phase tetragonal (P4₂/nmc) with (101) faces, 5 layers of cations thick, in a 1×2 cell, at its crystal's own lattice, bare", "what_changes": "the compound", "about": "These values are gathered from the members' own records, and the series may have further members that aren't given here. A pair of members is compared in the methods that have both. The methods disagree on it if two put it in opposite orders, each by more than any stated margin, and it's otherwise too close to tell if one is within that margin. Signs are counted likewise. A percentage is null where the mean size is within the margin. Agreement between methods doesn't show that they're right.", "quantities": [{"quantity": "the mean surface energy of its two faces, in J/m²", "methods_and_checks": ["Single points, in VASP unless another code is named, on r²SCAN+rVV10 structures that the learned potential PET-MAD searched, at 0 K with static nuclei. One-shot HSE06 is HSE06's energy and levels on r²SCAN+rVV10's orbitals, without self-consistency. r²SCAN+rVV10's bare surface energies, as means over Wulff shapes, against 17 measured on oxides, nearly all by calorimetry on powders: 28% off on average (our mark is 25%), and 7 are too large in size; the changes between them are 79% off (mark 50%), and 37 of 49 go the right way. This missed our marks. The measurements disagree too: monoclinic ZrO2 has 3.45 J/m² by its heat of solution (Radha et al., 2009), and 1.93 by that of adsorbing water (Drazin and Castro, 2015). r²SCAN+rVV10's shifts of the outer atoms, against 18 from diffraction on TiO2, Al2O3, MgO and ZnO: 64% off on average (our mark is 40%), and 12 are too large in size; 16 of 18 have the right sign. This missed our marks. A search with twice the effort, from another seed, found a lower form, by over 0.02 J/m², in 0 of 40 bare films that keep their phase. The largest gain was 0.00 J/m², or 0% of their mean surface energy. The records give the forms so found, but a film with no such start may have missed as much."], "members": [{"member": "HfO2", "note": "A film that we count as having left this phase is 0.06 J/m² lower in r²SCAN+rVV10.", "r²SCAN+rVV10": 1.544, "r²SCAN": 1.296, "PBEsol": 1.224, "LDA": 1.462, "one-shot HSE06": 1.171}, {"member": "ZrO2", "r²SCAN+rVV10": 1.442, "r²SCAN": 1.214, "PBEsol": 1.165, "LDA": 1.396, "one-shot HSE06": 1.124}, {"member": "Hf0.5Zr0.5O2", "note": "A film that we count as having left this phase is 0.02 J/m² lower in r²SCAN+rVV10.", "r²SCAN+rVV10": 1.487, "r²SCAN": 1.248, "PBEsol": 1.19, "LDA": 1.426, "one-shot HSE06": 1.142}], "agreement": {"margin": 0.02, "all methods": {"on_each_member's_sign": {"agree": 3, "disagree": 0}, "on_each_pair's_order": {"agree": 2, "disagree": 0, "too_close_to_tell": 1}}, "r²SCAN against r²SCAN+rVV10": {"on_each_member's_sign": {"agree": 3, "disagree": 0}, "on_each_pair's_order": {"agree": 3, "disagree": 0}, "mean_difference": -0.238, "mean_absolute_difference_as_percent_of_the_mean_size": 16.0, "mean_absolute_difference_in_changes_between_members_as_percent_of_their_mean_size": 19.6}, "PBEsol against r²SCAN+rVV10": {"on_each_member's_sign": {"agree": 3, "disagree": 0}, "on_each_pair's_order": {"agree": 3, "disagree": 0}, "mean_difference": -0.298, "mean_absolute_difference_as_percent_of_the_mean_size": 20.0, "mean_absolute_difference_in_changes_between_members_as_percent_of_their_mean_size": 42.2}, "LDA against r²SCAN+rVV10": {"on_each_member's_sign": {"agree": 3, "disagree": 0}, "on_each_pair's_order": {"agree": 3, "disagree": 0}, "mean_difference": -0.063, "mean_absolute_difference_as_percent_of_the_mean_size": 4.2, "mean_absolute_difference_in_changes_between_members_as_percent_of_their_mean_size": 35.3}, "one-shot HSE06 against r²SCAN+rVV10": {"on_each_member's_sign": {"agree": 3, "disagree": 0}, "on_each_pair's_order": {"agree": 2, "disagree": 0, "too_close_to_tell": 1}, "mean_difference": -0.345, "mean_absolute_difference_as_percent_of_the_mean_size": 23.2, "mean_absolute_difference_in_changes_between_members_as_percent_of_their_mean_size": 53.9}}}, {"quantity": "the film's energy over the compound's usual crystal, in meV per cation", "methods_and_checks": ["Single points, in VASP unless another code is named, on r²SCAN+rVV10 structures that the learned potential PET-MAD searched, at 0 K with static nuclei. One-shot HSE06 is HSE06's energy and levels on r²SCAN+rVV10's orbitals, without self-consistency. r²SCAN+rVV10's bare surface energies, as means over Wulff shapes, against 17 measured on oxides, nearly all by calorimetry on powders: 28% off on average (our mark is 25%), and 7 are too large in size; the changes between them are 79% off (mark 50%), and 37 of 49 go the right way. This missed our marks. The measurements disagree too: monoclinic ZrO2 has 3.45 J/m² by its heat of solution (Radha et al., 2009), and 1.93 by that of adsorbing water (Drazin and Castro, 2015). r²SCAN+rVV10's shifts of the outer atoms, against 18 from diffraction on TiO2, Al2O3, MgO and ZnO: 64% off on average (our mark is 40%), and 12 are too large in size; 16 of 18 have the right sign. This missed our marks. A search with twice the effort, from another seed, found a lower form, by over 0.02 J/m², in 0 of 40 bare films that keep their phase. The largest gain was 0.00 J/m², or 0% of their mean surface energy. The records give the forms so found, but a film with no such start may have missed as much."], "members": [{"member": "HfO2", "note": "A film that we count as having left this phase is 0.06 J/m² lower in r²SCAN+rVV10.", "r²SCAN+rVV10": 558.5, "r²SCAN": 509.0, "PBEsol": 476.3, "LDA": 522.5, "one-shot HSE06": 482.3}, {"member": "ZrO2", "r²SCAN+rVV10": 470.2, "r²SCAN": 424.4, "PBEsol": 409.4, "LDA": 451.0, "one-shot HSE06": 415.7}, {"member": "Hf0.5Zr0.5O2", "note": "A film that we count as having left this phase is 0.02 J/m² lower in r²SCAN+rVV10.", "r²SCAN+rVV10": 513.2, "r²SCAN": 465.3, "PBEsol": 441.6, "LDA": 485.8, "one-shot HSE06": 447.2}], "agreement": {"margin": 3.0, "all methods": {"on_each_member's_sign": {"agree": 3, "disagree": 0}, "on_each_pair's_order": {"agree": 3, "disagree": 0}}, "r²SCAN against r²SCAN+rVV10": {"on_each_member's_sign": {"agree": 3, "disagree": 0}, "on_each_pair's_order": {"agree": 3, "disagree": 0}, "mean_difference": -47.7, "mean_absolute_difference_as_percent_of_the_mean_size": 9.3, "mean_absolute_difference_in_changes_between_members_as_percent_of_their_mean_size": 4.2}, "PBEsol against r²SCAN+rVV10": {"on_each_member's_sign": {"agree": 3, "disagree": 0}, "on_each_pair's_order": {"agree": 3, "disagree": 0}, "mean_difference": -71.5, "mean_absolute_difference_as_percent_of_the_mean_size": 13.9, "mean_absolute_difference_in_changes_between_members_as_percent_of_their_mean_size": 24.2}, "LDA against r²SCAN+rVV10": {"on_each_member's_sign": {"agree": 3, "disagree": 0}, "on_each_pair's_order": {"agree": 3, "disagree": 0}, "mean_difference": -27.5, "mean_absolute_difference_as_percent_of_the_mean_size": 5.4, "mean_absolute_difference_in_changes_between_members_as_percent_of_their_mean_size": 19.0}, "one-shot HSE06 against r²SCAN+rVV10": {"on_each_member's_sign": {"agree": 3, "disagree": 0}, "on_each_pair's_order": {"agree": 3, "disagree": 0}, "mean_difference": -65.6, "mean_absolute_difference_as_percent_of_the_mean_size": 12.8, "mean_absolute_difference_in_changes_between_members_as_percent_of_their_mean_size": 24.6}}}, {"quantity": "the film's gap, in eV", "methods_and_checks": ["Single points, in VASP unless another code is named, on r²SCAN+rVV10 structures that the learned potential PET-MAD searched, at 0 K with static nuclei. One-shot HSE06 is HSE06's energy and levels on r²SCAN+rVV10's orbitals, without self-consistency. The crystals' ionisation energies in HSE06, one-shot or self-consistent, against 9 from photoemission on oxides and GaN: 7% off on average (our mark is 10%), and 3 are too large in size; the changes between them are 71% off (mark 50%), and 24 of 27 go the right way. This missed our marks. A search with twice the effort, from another seed, found a lower form, by over 0.02 J/m², in 0 of 40 bare films that keep their phase. The largest gain was 0.00 J/m², or 0% of their mean surface energy. The records give the forms so found, but a film with no such start may have missed as much. One-shot gaps are wider than self-consistent ones by 10% in TiO2, 32% in CeO2, and within 5% of them in our other compounds that had both."], "members": [{"member": "HfO2", "note": "A film that we count as having left this phase is 0.06 J/m² lower in r²SCAN+rVV10.", "r²SCAN+rVV10": 4.95, "one-shot HSE06": 6.16}, {"member": "ZrO2", "r²SCAN+rVV10": 4.48, "one-shot HSE06": 5.69}, {"member": "Hf0.5Zr0.5O2", "note": "A film that we count as having left this phase is 0.02 J/m² lower in r²SCAN+rVV10.", "r²SCAN+rVV10": 4.58, "one-shot HSE06": 5.82}], "agreement": {"margin": 0.05, "one-shot HSE06 against r²SCAN+rVV10": {"on_each_member's_sign": {"agree": 3, "disagree": 0}, "on_each_pair's_order": {"agree": 3, "disagree": 0}, "mean_difference": 1.22, "mean_absolute_difference_as_percent_of_the_mean_size": 26.1, "mean_absolute_difference_in_changes_between_members_as_percent_of_their_mean_size": 6.4}}}, {"quantity": "the crystal's ionisation energy through the film's faces, as their mean, in eV", "methods_and_checks": ["Single points, in VASP unless another code is named, on r²SCAN+rVV10 structures that the learned potential PET-MAD searched, at 0 K with static nuclei. One-shot HSE06 is HSE06's energy and levels on r²SCAN+rVV10's orbitals, without self-consistency. The crystals' ionisation energies in HSE06, one-shot or self-consistent, against 9 from photoemission on oxides and GaN: 7% off on average (our mark is 10%), and 3 are too large in size; the changes between them are 71% off (mark 50%), and 24 of 27 go the right way. This missed our marks. A search with twice the effort, from another seed, found a lower form, by over 0.02 J/m², in 0 of 40 bare films that keep their phase. The largest gain was 0.00 J/m², or 0% of their mean surface energy. The records give the forms so found, but a film with no such start may have missed as much. One-shot gaps are wider than self-consistent ones by 10% in TiO2, 32% in CeO2, and within 5% of them in our other compounds that had both."], "members": [{"member": "HfO2", "note": "A film that we count as having left this phase is 0.06 J/m² lower in r²SCAN+rVV10.", "r²SCAN+rVV10": 7.61, "one-shot HSE06": 8.32}, {"member": "ZrO2", "r²SCAN+rVV10": 7.54, "one-shot HSE06": 8.26}, {"member": "Hf0.5Zr0.5O2", "note": "A film that we count as having left this phase is 0.02 J/m² lower in r²SCAN+rVV10.", "r²SCAN+rVV10": 7.58, "one-shot HSE06": 8.28}], "agreement": {"margin": 0.05, "one-shot HSE06 against r²SCAN+rVV10": {"on_each_member's_sign": {"agree": 3, "disagree": 0}, "on_each_pair's_order": {"agree": 1, "disagree": 0, "too_close_to_tell": 2}, "mean_difference": 0.71, "mean_absolute_difference_as_percent_of_the_mean_size": 9.4, "mean_absolute_difference_in_changes_between_members_as_percent_of_their_mean_size": null}}}, {"quantity": "the mean surface stress, in N/m", "methods_and_checks": ["Single points, in VASP unless another code is named, on r²SCAN+rVV10 structures that the learned potential PET-MAD searched, at 0 K with static nuclei. One-shot HSE06 is HSE06's energy and levels on r²SCAN+rVV10's orbitals, without self-consistency. It hasn't been checked against measurements. A search with twice the effort, from another seed, found a lower form, by over 0.02 J/m², in 0 of 40 bare films that keep their phase. The largest gain was 0.00 J/m², or 0% of their mean surface energy. The records give the forms so found, but a film with no such start may have missed as much."], "members": [{"member": "HfO2", "note": "A film that we count as having left this phase is 0.06 J/m² lower in r²SCAN+rVV10.", "r²SCAN+rVV10": 4.15}, {"member": "ZrO2", "r²SCAN+rVV10": 3.96}, {"member": "Hf0.5Zr0.5O2", "note": "A film that we count as having left this phase is 0.02 J/m² lower in r²SCAN+rVV10.", "r²SCAN+rVV10": 4.02}]}]}